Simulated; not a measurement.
{"formula": "LaRhGa4", "space_group": "Cmcm", "property": "orbital make-up of the electronic states", "method": {"name": "r²SCAN, with Löwdin's projections of the states", "program": "our DFT code", "known_error": "In our tests on 61 crystals, our DFT code and VASP agreed within 0.05 eV on a centre and 1 point on a share nine times in ten, but another choice of orbitals often changes a share by 10 to 60% of itself, and typically moves a centre by 0.1 eV, or by 0.3 for an early metal's d and 0.7 for a metal's p."}, "notes": ["Our DFT code projects the states on free atoms' orbitals, made orthogonal by Löwdin's method, and our own script averages over energy, so counts and shares are approximate.", "A shell's centre is the mean energy of the middle 80% of its filled states, over all its element's atoms, and its marks are the means around their 10% and 90% points. Its count includes its share of the bonds, so a formally empty shell has one too.", "Energies are from the Fermi level, and states are counted down to −12 eV, or −17 for La 5d, Ga 4s and Ga 4p. A shell may have gaps between its marks, so its centre is a mean and needn't be a level. Weight in a distant band can pull a mark far out, and the centre too.", "Densities of states are of both spins, and are converged to about 5%, except beside narrow peaks and in dips. Those at the Fermi level are averaged over about 0.1 eV, so beside a steep edge they take in its tail.", "The rest of the states lies in shells that aren't named, such as most elements' outer s, or in no orbital, as between the atoms. Most metals' empty p shells aren't projected on, so their neighbours' counts and shares take in part of that weight.", "The d shell of La is wide enough to take in part of the neighbours' states, so its weight in the filled states and at the Fermi level can be too high.", "The f shell of La is empty in the free atom, so its count is mixed in from other states, and its weight in the filled states and at the Fermi level depends much on the projection."], "values": {"filled_shells": {"La 5d": {"electrons_per_atom": 2.3, "centre_eV": -2.57, "lower_mark_eV": -6.8, "upper_mark_eV": -0.5}, "La 4f": {"electrons_per_atom": 0.2, "centre_eV": -1.61, "lower_mark_eV": -4.9, "upper_mark_eV": -0.2}, "Rh 4d": {"electrons_per_atom": 8.4, "centre_eV": -2.77, "lower_mark_eV": -4.8, "upper_mark_eV": -1.2}, "Ga 4s": {"electrons_per_atom": 1.1, "centre_eV": -6.22, "lower_mark_eV": -9.0, "upper_mark_eV": -2.5}, "Ga 4p": {"electrons_per_atom": 1.9, "centre_eV": -3.17, "lower_mark_eV": -7.9, "upper_mark_eV": -0.6}}, "states_at_the_fermi_level_per_eV_per_atom": 0.3, "mean_states_per_eV_per_atom_in_ranges_from_the_fermi_level": {"−1.5 to 0 eV": 0.53, "−0.3 to 0 eV": 0.34, "0 to 0.3 eV": 0.33, "0 to 1.5 eV": 0.37}, "shares_at_the_fermi_level_percent": {"Ga 4p": 46, "La 5d": 19, "Rh 4d": 17, "Ga 4s": 10, "La 4f": 5, "the rest": 4}, "states_at_the_fermi_level_per_eV_per_atom_of_its_element": {"La 5d": 0.34, "La 4f": 0.089, "Rh 4d": 0.3, "Ga 4s": 0.044, "Ga 4p": 0.2}}, "structure": {"cell": {"a": 4.296, "b": 16.123, "c": 6.607}, "sites": [["La", "4c", 0, 0.3842, 0.25], ["Rh", "4c", 0, 0.7216, 0.25], ["Ga", "4a", 0, 0, 0], ["Ga", "4c", 0, 0.5719, 0.25], ["Ga", "8f", 0, 0.1864, 0.0536]], "relaxed_in": "r²SCAN", "starting_structure": "a calculated one from the Alexandria database"}, "ground_state": {"method": "r²SCAN", "program": "our DFT code", "energy_above_hull_meV_per_atom": 44, "magnetic_order": "none"}, "notes_on_the_results": {"notes": ["Within 1.5 eV of the Fermi level the density of states, per eV and atom and averaged over about 0.1 eV, is highest (0.69) at the lower end of that range. Within 1.5 eV of the Fermi level it is lowest (0.30) at the Fermi level."]}, "run_times": {"this_property": ["Our DFT code, r²SCAN single point with density of states (12 atoms, 486 k-points, 2,560-point k-mesh for the density of states): 59 s on 16 vCPUs (AMD EPYC)."]}}